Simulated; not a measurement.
{"kind": "the pinning of a ferroelectric domain wall by a point defect", "material": "ZrO₂", "phase": "the polar orthorhombic phase (Pca2₁), with its long axis a, its polar and spacer layers of oxygen stacked along b, and its polar axis c. Its non-polar parent is taken as the cubic fluorite", "condition": "on its own relaxed lattice", "wall": "180° wall on (100), with the tetragonal pattern kept and the polar layers in register", "domains": "B is A under the operation (−a,b,−c) about a cation's site of the cubic fluorite. The tetragonal pattern is the oxygen columns' alternating shift along a.", "route": "As the wall moves, each oxygen stays within its own tetrahedron of cations.", "defect": "a vacancy of O, neutral", "site": "at (0.25, 0.75, 0.25) of the non-polar parent's cell. The oxygen's site has 3 cation neighbours in A and 3 in B", "method": "Plane-wave PAW DFT at 0 K, with no applied field and no zero-point energy, in our DFT code, whose builds are named with the runs below. The main method is r²SCAN+rVV10, on whose forces the structures were relaxed. The periodic cell has 192 sites and two walls, and is 42 Å long. Its vectors are held at the clean cell's, midway through a step. The defect repeats every 7.2 Å along the wall, one to 51 Å², and every energy is for that area. One wall was put at 6 places, 2.6 Å apart. At each, the defect began on its own site, wherever the switching had carried that, and its diffusion wasn't searched. Deep in a domain the defect lies 10.6 Å or more from either wall. Each time DFT relaxed it, the learned potential PET-MAD then relaxed 11 shaken copies, and DFT tried the lowest other forms that it found, and those from the wall's other places, if any. PET-MAD also relaxed up to 22 starts each time with one nearby oxygen moved by about 1 Å. DFT tried up to three low forms from those, and any like forms from the other places, short of a hop, which lowered none of the structures. Switching carries the defect along, and a wall that leaves it behind wasn't calculated. A wall's stated distance leaves out any slide or lean of under a fifth of a step. At its lowest place, the host's moves and any empty site count from a clean cell whose wall lies only about there, which can shift them by 0.1 Å or more. A climbing elastic band joins each place to the next. It began on the clean wall's path, and on another too where PET-MAD found a lower one from other orders of the moving rows. The values in r²SCAN, PBEsol, LDA and HSE06 are single points on the main method's structures, stretched to each one's own lattice, which tend to agree better than separate relaxations would. Our DFT code's energies are on a shifted 2×2×1 k-mesh, at a cutoff of 540 eV (510 in HSE06). Its search for lower electronic states was on for each of those points. They began as closed shells, and all of the main method's were also tested with spin.", "numerical_checks": "For 55 cases in AlN, GaN and ZnO, a cell of 1.5 or 2 times the area, with longer columns, changed 54 bindings by 0.012 eV on average (7% of their mean size, and 0.15 eV at most, though some under 0.04 eV rose by half or more), and one by 0.22 eV, or 46% (GaN's N vacancy with a charge of +3, which took another form in the wider cell). But the barrier through the defect, less the clean wall's, fell in 46 of the 47 that have one, on average by about 100% of its mean size, and in nine enough to change its sign. For three defects in PbTiO₃, at 2.25 times the area, those two changes were 27% and 87%. For six at HfO₂'s Pbca wall, at twice the area, they were 7% and 104%, and for a charged vacancy the second changed sign. At another of HfO₂'s (010) walls three bindings fell by 8 to 38%, most for a charged vacancy that had held the wall partway through a step. So barriers, and such bindings, hold only for the cell that is named. Other walls of fluorites, and the niobates, hadn't been compared so. In 16 cases VASP's bindings on the same structures differed by 4% on average. Three times as many shaken copies changed none of 15 defects in AlN, HfO₂ and PbTiO₃ by over 1 meV, but shakes can miss a lower form altogether. Only fluorites can have had such starts, and the method says if they did. ", "series": ["The 180° wall on (100), with the tetragonal pattern kept and the polar layers in register, moving so that each oxygen stays within its own tetrahedron of cations, in ZrO₂, on its own relaxed lattice, with a defect at (0.25, 0.75, 0.25) of the non-polar parent's cell, in a supercell of 192 sites, changing the defect", "The 180° wall on (100), with the tetragonal pattern kept and the polar layers in register, moving so that each oxygen stays within its own tetrahedron of cations, with a vacancy of O, neutral, at (0.25, 0.75, 0.25) of the non-polar parent's cell, in a supercell of 192 sites, changing the crystal"], "lab_check": "No measured wall energy, barrier or binding energy was found for HfO₂ or ZrO₂, so these values are unchecked. Of the first twelve 180° walls calculated in Hf₀.₅Zr₀.₅O₂, the main method's lowest is the one that is locally Pbca, which is the one that has been imaged (PMC8814215). That is a weak test, since earlier calculations agree. A preprint's line scans find more La at two of HfO₂'s walls than in the domains (arXiv:2603.15041), and our mark, set beforehand, was that La paired with a vacancy binds by over 0.05 eV at more than half of the walls. It does so at four of the six that were calculated, one of them by only 0.07 eV, and the other two give no binding, since the vacancy hops. That too is weak, as it tests only a sign, and our rule for telling a hop was settled after those runs.", "doubts": ["A free wall's step shifts one domain by 0.6 Å against the other. The fixed cell hinders that, which favours places midway through a step.", "Some of these results are doubtful; see the notes after them."], "frame": "The wall lies in the xy plane, with the domain A above it and B below, and a step moves it upwards, so that B grows. From the non-polar parent, A's cations are shifted against its anions towards +x, and B's towards −x, and at a 90° wall both towards +z as well. A row is a line of atoms along x.", "meanings": "The binding energy is how far the lowest of the wall's places lies below the defect deep in the domain that it prefers. It's about zero or negative for a defect that repels the wall. It's counted from the named site, and another may be far lower even in a domain. The highest climb is the largest rise from any place to a later one as the wall passes, where steps beyond those calculated are taken to have the clean barrier.", "binding_energy_eV": {"r²SCAN+rVV10": 0.182, "r²SCAN": 0.155, "PBEsol": 0.117, "LDA": 0.14, "HSE06": 0.128}, "energy_deep_in_B_less_that_deep_in_A_eV": {"r²SCAN+rVV10": -0.002, "r²SCAN": -0.003, "PBEsol": -0.002, "LDA": -0.001, "HSE06": -0.003}, "clean_wall's_barrier_eV": {"r²SCAN+rVV10": 0.171, "r²SCAN": 0.182, "PBEsol": 0.198, "LDA": 0.186, "HSE06": 0.21}, "highest_climb_to_pass_the_defect_upwards_and_downwards_eV": {"r²SCAN+rVV10": [0.353, 0.368], "r²SCAN": [0.337, 0.347], "PBEsol": [0.315, 0.337], "LDA": [0.326, 0.354], "HSE06": [0.338, 0.343]}, "agreement": "The methods agree on the sign of the defect's binding energy to the wall, and span 36% of the largest value. The methods agree on the sign of the highest climb to pass the defect, in the harder direction, less the clean wall's barrier, and span 32% of the largest value.", "as_the_wall_passes": {"states": ["defect deep in A", "wall 5.3 Å below the defect", "top of band 1", "wall 2.6 Å below the defect", "top of band 2", "wall 1.9 Å above the defect", "top of band 3", "wall 5.2 Å above the defect", "top of band 4", "wall 7.9 Å above the defect", "defect deep in B"], "energies_eV": {"r²SCAN+rVV10": [0.0, 0.009, 0.183, -0.008, 0.011, -0.185, 0.004, -0.083, 0.126, -0.025, -0.002], "r²SCAN": [0.0, 0.007, 0.189, -0.013, 0.018, -0.158, 0.025, -0.082, 0.136, -0.025, -0.003], "PBEsol": [0.0, 0.01, 0.218, 0.012, 0.065, -0.119, 0.065, -0.067, 0.168, -0.022, -0.002], "LDA": [0.0, 0.013, 0.213, 0.018, 0.054, -0.141, 0.039, -0.066, 0.155, -0.022, -0.001], "HSE06": [0.0, 0.006, 0.212, -0.011, 0.043, -0.131, 0.057, -0.079, 0.163, -0.024, -0.003]}}, "in_r²SCAN+rVV10": {"clean_wall_energy_mJ_per_m2": 215, "single_domain": {"lattice_Å": {"a": 5.271, "b": 5.06, "c": 5.083}, "change_of_polarisation_as_the_wall_passes_by_Berry_phases_µC_per_cm2": 107.4}, "deep_in_A": {"a vacancy of O": {"distances_of_the_nearest_counter_ions_from_the_empty_site_Å": [2.02, 2.16, 2.18, 3.23]}, "furthest_move_of_a_host_atom": "O, by 0.10 Å"}, "deep_in_B": {"a vacancy of O": {"distances_of_the_nearest_counter_ions_from_the_empty_site_Å": [2.02, 2.17, 2.17, 3.23]}, "furthest_move_of_a_host_atom": "O, by 0.11 Å"}, "at_the_lowest_of_the_wall's_places": {"a vacancy of O": {"distances_of_the_nearest_counter_ions_from_the_empty_site_Å": [1.9, 2.03, 2.21, 2.89]}, "furthest_move_of_a_host_atom": "O, by 0.14 Å"}}, "from_the_last_filled_level_to_the_first_empty_one_on_the_k-mesh_deep_in_A_deep_in_B_and_at_the_lowest_place_eV": {"r²SCAN+rVV10": [1.37, 1.37, 1.43], "HSE06": [1.95, 1.95, 2.07], "with_the_walls_and_no_defect": {"r²SCAN+rVV10": 4.37, "HSE06": 5.52}}, "structure_in_r²SCAN+rVV10": {"about": "The atoms within 3.9 Å of the defect at the lowest of the wall's places, in Å from it.", "atoms": ["Zr 0.877 -1.457 0.851", "Zr -1.539 1.060 0.799", "Zr 0.966 1.104 -1.654", "O -0.337 2.316 -0.593", "O -0.392 -0.261 2.449", "O 0.191 -0.569 -2.469", "O -2.422 0.060 -0.949", "O 2.122 -0.086 1.667", "O 2.558 -0.016 -0.919", "O -0.322 -2.641 -0.602", "Zr -1.576 -1.536 -1.877", "O -0.196 2.253 2.030", "O 2.237 2.466 -0.302", "O -2.950 -0.117 1.687", "O 2.220 -2.595 -0.292", "O -0.198 -2.796 1.997", "Zr 1.142 0.965 3.317", "Zr 0.942 3.514 0.925", "Zr 3.534 1.091 0.799", "O -2.863 2.465 -0.292", "O -2.846 -2.594 -0.302", "O -0.309 2.119 -3.225"]}, "notes_on_the_results": {"doubts": ["At 1 of its places the flat wall was no minimum, and all or part of it moved with no barrier.", "The clean barrier in this cell is 16% below that of the same wall in its narrowest cell, for equal areas."]}, "run_times": ["r²SCAN+rVV10 relaxation of the unit cell in our DFT code, with starts or steps proposed by the learned potential PET-MAD, and its Berry phases (12 atoms): 42 s on 8 vCPUs (AMD EPYC).", "r²SCAN+rVV10 relaxations and elastic bands of a clean wall in our DFT code, with starts or steps proposed by the learned potential PET-MAD and a rough term for long-range fields (96 atoms): 1,447 s on 16 vCPUs (Intel Xeon).", "r²SCAN+rVV10 single points in our DFT code, with a search for lower electronic states, 3 runs (96 to 192 atoms): 951 to 7,009 s each on 16 vCPUs (AMD EPYC, Intel Xeon).", "r²SCAN+rVV10 relaxations and elastic bands of the clean wall in the defect's cell, in our DFT code, with starts or steps proposed by the learned potential PET-MAD (192 atoms): 2,774 s on 32 vCPUs (Intel Xeon).", "r²SCAN+rVV10 relaxations of the defect with the wall at one place, in our DFT code, with starts or steps proposed by the learned potential PET-MAD, 8 runs (191 atoms): 365 to 1,644 s each on 16 vCPUs (AMD EPYC, Intel Xeon).", "r²SCAN+rVV10 relaxations in our DFT code, where the defect's forms at the wall's places differed, from each other's (191 atoms): 99 s on 16 vCPUs (AMD EPYC).", "a search by the learned potential PET-MAD for forms of the defect with one anion moved far, and r²SCAN+rVV10 relaxations in our DFT code of any low ones, 8 runs (191 atoms): 417 to 886 s each on 16 vCPUs (AMD EPYC, Intel Xeon).", "r²SCAN+rVV10 elastic bands of one step of the wall, in our DFT code, with starts or steps proposed by the learned potential PET-MAD, 4 runs (191 atoms): 1,607 to 3,350 s each on 16 vCPUs (AMD EPYC, Intel Xeon).", "r²SCAN relaxation of the unit cell in our DFT code, with starts or steps proposed by the learned potential PET-MAD, and its Berry phases (12 atoms): 49 s on 8 vCPUs (AMD EPYC).", "r²SCAN single points in our DFT code, with a search for lower electronic states, 2 runs (191 to 192 atoms): 1,492 to 2,092 s each on 16 vCPUs (AMD EPYC, Intel Xeon).", "PBEsol relaxation of the unit cell in our DFT code, with starts or steps proposed by the learned potential PET-MAD, and its Berry phases (12 atoms): 51 s on 8 vCPUs (AMD EPYC).", "PBEsol single points in our DFT code, with a search for lower electronic states, 2 runs (191 to 192 atoms): 254 to 538 s each on 16 vCPUs (AMD EPYC, Intel Xeon).", "LDA relaxation of the unit cell in our DFT code, with starts or steps proposed by the learned potential PET-MAD, and its Berry phases (12 atoms): 42 s on 8 vCPUs (AMD EPYC).", "LDA single points in our DFT code, with a search for lower electronic states, 2 runs (191 to 192 atoms): 486 to 853 s each on 16 vCPUs (Intel Xeon).", "HSE06 relaxation of the unit cell in our DFT code, with starts or steps proposed by the learned potential PET-MAD (12 atoms): 51 s on 8 vCPUs (AMD EPYC).", "HSE06 single points in our DFT code, with a search for lower electronic states, 2 runs (191 to 192 atoms): 2,935 to 4,994 s each on 32 vCPUs (AMD EPYC)."]}